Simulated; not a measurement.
{"formula": "RuO2", "space_group": "Pa-3", "property": "phonon-limited electrical resistivity", "method": {"name": "An attempt at harmonic phonons and their coupling to each spin's electrons by linear response in PBEsol, without spin–orbit coupling", "program": "dft", "known_error": "It leaves out magnons and disorder of the spins, and in our tests it gave 0.24 to 0.79 times the measured resistivities of seven magnets that are ordered at 300 K, and Fe's current a polarisation of 21%, against 77% measured in a film (arXiv:2412.20531)."}, "notes": ["It's in PBEsol since the DFT code's linear response in r²SCAN doesn't take magnets.", "The remaining notes are on the crystal's structure and ground state.", "A real form can lie above another if it is made at high pressure or temperature. DFT can also misrank two forms, as r²SCAN puts rutile above anatase, and hcp Co above bcc.", "Without a U, r²SCAN can turn an insulating oxide or halide with moments into a metal.", "r²SCAN can give a metal moments that are too large, or that the real one lacks, and can choose the wrong order."], "caution": "The crystal's structure or ground state is in some doubt; see the notes after the results.", "values": {"resistivity_300K_microohm_cm": null}, "structure": {"cell": {"a": 4.848}, "sites": [["Ru", "4a", 0, 0, 0], ["O", "8c", 0.3503, 0.3503, 0.3503]], "relaxed_in": "r²SCAN", "starting_structure": "a calculated one from the Materials Project"}, "ground_state": {"method": "r²SCAN", "program": "dft", "energy_above_hull_meV_per_atom": 74, "magnetic_order": "antiferromagnetic"}, "notes_on_the_results": {"notes": ["No value is given. PBEsol loses its moments, so the response would be of another state than the ground state's. Either state may be the real one.", "The remaining notes are on the crystal's structure and ground state.", "The crystal lies 74 meV per atom above another structure of this formula, a measured one (COD 9007541) in space group P4_2/mnm.", "The ground state leaves out spin–orbit coupling, which is strong on Ru, and can change or remove the moments, and with them the order and any gap."]}, "run_times": {"this_property": ["PBEsol single point (12 atoms, 96 k-points, spin-polarised): 10 s on 4 vCPUs (AMD EPYC).", "PBEsol single point (12 atoms, 768 k-points, spin-polarised): 14 s on 16 vCPUs (AMD EPYC).", "PBEsol relaxation (12 atoms, 320 k-points, 7 steps): 20 s on 4 vCPUs (AMD EPYC).", "PBEsol relaxation (12 atoms, 768 k-points, 4 steps): 8 s on 16 vCPUs (AMD EPYC).", "Together these used 7.9 vCPU-minutes."]}}